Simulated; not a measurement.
{"formula": "MgPd2Sb2", "space_group": "Pmmn", "property": "orbital make-up of the electronic states", "method": {"name": "r²SCAN, with Löwdin's projections of the states", "program": "our DFT code", "known_error": "In our tests on 61 crystals, our DFT code and VASP agreed within 0.05 eV on a centre and 1 point on a share nine times in ten, but another choice of orbitals often changes a share by 10 to 60% of itself, and typically moves a centre by 0.1 eV, or by 0.3 for an early metal's d and 0.7 for a metal's p."}, "notes": ["Our DFT code projects the states on free atoms' orbitals, made orthogonal by Löwdin's method, and our own script averages over energy, so counts and shares are approximate.", "A shell's centre is the mean energy of the middle 80% of its filled states, over all its element's atoms, and its marks are the means around their 10% and 90% points. Its count includes its share of the bonds, so a formally empty shell has one too.", "Energies are from the Fermi level, and states are counted down to −12 eV, or −17 for Sb 5s and Sb 5p. A shell may have gaps between its marks, so its centre is a mean and needn't be a level. Weight in a distant band can pull a mark far out, and the centre too.", "Densities of states are of both spins, and are converged to about 5%, except beside narrow peaks and in dips. Those at the Fermi level are averaged over about 0.1 eV, so beside a steep edge they take in its tail.", "The rest of the states lies in shells that aren't named, such as most elements' outer s, or in no orbital, as between the atoms. Most metals' empty p shells aren't projected on, so their neighbours' counts and shares take in part of that weight.", "These states are calculated without spin–orbit coupling, which would split Sb 5p."], "values": {"filled_shells": {"Pd 4d": {"electrons_per_atom": 9.5, "centre_eV": -3.62, "lower_mark_eV": -5.2, "upper_mark_eV": -2.0}, "Sb 5s": {"electrons_per_atom": 1.7, "centre_eV": -9.66, "lower_mark_eV": -11.5, "upper_mark_eV": -2.6}, "Sb 5p": {"electrons_per_atom": 3.5, "centre_eV": -3.81, "lower_mark_eV": -6.4, "upper_mark_eV": -0.7}}, "states_at_the_fermi_level_per_eV_per_atom": 0.5, "mean_states_per_eV_per_atom_in_ranges_from_the_fermi_level": {"−1.5 to 0 eV": 0.42, "−0.3 to 0 eV": 0.45, "0 to 0.3 eV": 0.49, "0 to 1.5 eV": 0.34}, "shares_at_the_fermi_level_percent": {"Sb 5p": 52, "Pd 4d": 23, "Sb 5s": 10, "the rest": 15}, "states_at_the_fermi_level_per_eV_per_atom_of_its_element": {"Pd 4d": 0.29, "Sb 5s": 0.12, "Sb 5p": 0.65}}, "structure": {"origin_choice": 2, "cell": {"a": 4.516, "b": 4.649, "c": 9.734}, "sites": [["Mg", "2a", 0.25, 0.25, 0.1718], ["Pd", "2b", 0.25, 0.75, 0.3337], ["Pd", "2b", 0.25, 0.75, 0.9915], ["Sb", "2a", 0.25, 0.25, 0.4882], ["Sb", "2a", 0.25, 0.25, 0.8378]], "relaxed_in": "r²SCAN", "starting_structure": "a calculated one from the Alexandria database"}, "ground_state": {"method": "r²SCAN", "program": "our DFT code", "energy_above_hull_meV_per_atom": 119, "magnetic_order": "none"}, "notes_on_the_results": {"notes": ["Within 1.5 eV of the Fermi level the density of states, per eV and atom and averaged over about 0.1 eV, is highest (0.55) at −1.45 eV. Within 1.5 eV of the Fermi level it is lowest (0.22) at +1.05 eV."]}, "run_times": {"this_property": ["Our DFT code, r²SCAN single point with density of states (10 atoms, 256 k-points, 1,470-point k-mesh for the density of states): 32 s on 16 vCPUs (AMD EPYC)."]}}